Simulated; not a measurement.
{"formula": "PdInIrO6", "space_group": "P-31c", "property": "altermagnetism and spin splitting", "method": {"name": "r²SCAN", "program": "dft", "known_error": "Its classing of a given order agreed with a second analysis for all 137 antiferromagnets in our tests, so it is as sure as the calculated order and structure."}, "notes": ["These values belong to the calculated collinear order, which may well not be the real one, and another order would have others.", "The values leave out spin–orbit coupling.", "The remaining notes are on the crystal's structure and ground state.", "Without a U, r²SCAN can turn an insulating oxide or halide with moments into a metal.", "The magnetic orders were compared without spin–orbit coupling, which is strong on Ir, and can change which is lowest.", "r²SCAN can give a metal moments that are too large, or that the real one lacks, and can choose the wrong order."], "caution": "The crystal's structure or ground state is in some doubt; see the notes after the results.", "structure": {"cell": {"a": 5.157, "c": 9.037}, "sites": [["Pd", "2c", "1/3", "2/3", 0.25], ["In", "2b", 0, 0, 0], ["Ir", "2d", "2/3", "1/3", 0.25], ["O", "12i", 0.0063, 0.3576, 0.6327]], "relaxed_in": "r²SCAN", "starting_structure": "a calculated one from the Alexandria database"}, "values": {"is_altermagnet": false, "largest_spin_moment_within_a_sphere_μB": 0.76}, "ground_state": {"method": "r²SCAN", "program": "dft", "energy_above_hull_meV_per_atom": 106, "magnetic_order": "antiferromagnetic", "kind_of_order_is_decided_in_this_method": false}, "notes_on_the_results": {"notes": ["In the calculated order, spins are parallel out to 5.16 Å, and opposed in all of the Ir–Ir pairs at 5.41 Å and in all at 7.48 Å. The real crystal's pattern can be another.", "It isn't an altermagnet, since an inversion takes one spin's atoms to the other's, which makes the two spins' bands the same at every k-point. None of the orders that were searched is one.", "The remaining notes are on the crystal's structure and ground state.", "The magnetic order is undecided, since the lowest states are too close to rank with confidence.", "The Ir ions lie on a symmetry axis and, by a rough count from the net moment, may have their d level partly filled. Uniform strains that split it led to no clearly lower state, but no run started from a Jahn–Teller distortion that alternates from ion to ion. So r²SCAN could have missed a gap that needs such a distortion, or an order of the orbitals or charges.", "Spin–orbit coupling takes the ground state's density of states at the Fermi level from 0.26 to 0.00 per eV per atom."]}}